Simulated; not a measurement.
{"material": "amorphous Ge₅₈Si₄₂ oxide", "nominal_atomic_percent": {"Ge": 19.33, "O": 66.67, "Si": 14.0}, "how_its_cells_were_made": "The learned potential PET-MAD-S 1.6 cooled 6 melts of about 100 atoms (starting temperature 3900 to 4400 K) at 85 to 96 K/ps, with its pressure corrected to DFT's, to 45% of their starting temperature, and then to 300 K in a few ps. VASP, in r²SCAN+rVV10 without spin, then relaxed each glass's atoms and volume at 0 K. Springs kept the hot anions from pairing. So fast a quench leaves more disorder than a real glass has, and the composition may really crystallise or unmix.", "cell": "Number 2 of 6. One cell's values scatter about the glass's.", "atoms_in_the_cell": {"Ge": 19, "O": 66, "Si": 14}, "structure": {"method": "A learned potential's quench, last relaxed in r²SCAN+rVV10 by our DFT code.", "cubic_cell_side_angstrom": 11.596, "positions_angstrom": {"Ge": [[3.43, 6.18, 8.25], [1.89, 8.45, 0.4], [0.09, 2.97, 2.84], [2.54, 3.87, 10.05], [0.89, 8.46, 3.21], [4.93, 3.5, 0.46], [2.97, 2.26, 4.1], [4.36, 8.55, 10.01], [8.58, 9.02, 3.56], [11.29, 10.24, 0.79], [7.72, 4.15, 4.49], [7.6, 1.53, 0.52], [5.12, 5.14, 3.17], [10.04, 2.89, 11.51], [6.6, 10.87, 5.01], [7.61, 4.95, 11.21], [5.62, 10.87, 11.53], [5.08, 0.13, 3.1], [10.22, 8.74, 6.22]], "O": [[1.5, 5.09, 10.75], [8.38, 5.29, 9.71], [8.36, 2.61, 4.93], [3.38, 3.72, 4.95], [1.38, 10.15, 0.24], [6.77, 0.38, 3.6], [10.48, 5.19, 5.18], [0.69, 7.59, 11.05], [11.25, 0.94, 9.56], [5.97, 2.13, 0.8], [6.24, 6.26, 2.46], [7.24, 11.52, 11.52], [11.2, 2.73, 1.14], [1.7, 2.35, 2.91], [9.41, 0.25, 4.08], [8.4, 4.79, 2.99], [9.26, 1.35, 11.02], [9.38, 9.92, 7.16], [4.85, 10.8, 4.64], [4.32, 4.25, 1.89], [3.78, 0.42, 7.79], [10.77, 0.05, 1.73], [2.44, 10.31, 6.32], [10.26, 10.46, 10.91], [8.32, 3.39, 0.26], [10.46, 3.71, 10.07], [4.76, 0.24, 10.35], [3.39, 7.91, 11.29], [11.43, 7.12, 3.69], [1.43, 5.38, 5.05], [9.71, 0.99, 6.47], [2.72, 1.12, 5.35], [1.22, 0.81, 7.45], [2.14, 8.01, 2.05], [11.19, 8.89, 1.86], [6.02, 4.02, 4.19], [3.69, 4.61, 8.97], [2.2, 0.41, 9.86], [8.6, 10.2, 2.26], [9.58, 7.2, 6.73], [3.57, 5.9, 6.56], [0.83, 10.05, 4.1], [7.3, 11.45, 6.52], [8.55, 7.43, 2.93], [4.92, 10.87, 1.56], [1.46, 2.83, 9.17], [7.21, 9.28, 4.63], [0.31, 8.92, 6.55], [4.68, 7.28, 8.84], [0.05, 4.69, 2.9], [1.85, 6.77, 8.72], [9.97, 9.14, 4.56], [8.84, 0.1, 8.81], [7.97, 5.29, 5.79], [10.9, 2.34, 4.28], [2.08, 8.07, 4.72], [9.78, 4.71, 7.64], [10.97, 6.16, 9.45], [8.56, 1.38, 1.95], [3.51, 2.98, 11.19], [3.9, 6.04, 3.98], [5.74, 9.26, 10.83], [3.5, 9.81, 9.18], [4.21, 1.62, 3.04], [8.2, 6.12, 0.72], [5.91, 4.64, 11.11]], "Si": [[0.09, 5.65, 4.21], [1.13, 1.25, 9.0], [8.81, 11.42, 7.19], [9.9, 4.99, 9.21], [0.88, 6.41, 9.99], [9.91, 0.16, 10.02], [2.57, 0.27, 6.68], [3.6, 11.42, 9.3], [1.48, 9.35, 5.46], [7.85, 6.17, 2.31], [9.33, 0.04, 2.49], [9.62, 1.6, 4.95], [9.47, 5.64, 6.34], [3.03, 5.32, 5.16]]}}, "density": {"method": "The volume that VASP's r²SCAN+rVV10 gave after the learned potential's quench.", "known_error": "It was 4% from the measured density (root mean square) in 45 oxide glasses and dense films.", "g_per_cm3": 3.01}, "thermal_conductivity": {"method": "Calculated by the harmonic theory of Allen and Feldman, in r²SCAN+rVV10 without spin, by our plane-wave PAW DFT code. That relaxed the cell's atoms again at its volume, to 0.003 eV/Å, and found its force constants by perturbation theory, at 500 eV and Γ. They were interpolated to 4×4×4 wavevectors, with the long-ranged forces of the Born charges. A mode's diffusivity sums its couplings to the others by the heat flux, and we gave that sum's delta function a Gaussian's standard deviation of 1.3 meV, which is four spacings of the lower half of the modes. The modes have Bose–Einstein statistics, and the structure is frozen at every temperature. Anharmonicity, the long free paths of sound waves, any electrons' heat and a film's interfaces are left out.", "known_error": "It usually reads low, and it failed its check on films. For about 55 bulk oxide glasses at room temperature, it gave a median 0.8 of the measured value, and 0.65 to 1.1 for eight in ten. About a quarter of those were measured as diffusivities, which we multiplied by our own heat capacities. For 19 oxide and nitride films the median was 0.8 too, but that range was 0.5 to 1.6, and it predicted the changes between one laboratory's films no better than assuming none. In–Zn and In–Ga–Zn oxides read 0.45 to 0.75, and no oxide of Hf or Zr could be checked. Other temperatures are nearly unchecked, and the cold values can be much lower still, as Si₃N₄'s was at 100 K.", "at_300_k_w_per_m_k": 0.586, "along_x_y_and_z_at_300_k_w_per_m_k": [0.491, 0.599, 0.666], "by_temperature_w_per_m_k": {"100 K": 0.361, "150 K": 0.457, "200 K": 0.515, "250 K": 0.556, "300 K": 0.586, "400 K": 0.627, "500 K": 0.654, "600 K": 0.672}}, "dielectric_response": {"method": "Perturbation theory in r²SCAN+rVV10 by our DFT code, on a shifted 2×2×2 mesh, with the ions' part from the harmonic modes at Γ. One soft mode can dominate that part in a cell.", "known_error": "These weren't themselves checked against measurements. In 356 oxide cells both constants were a median 2% above those of a method in VASP, whose static constant erred by about 25% against measured oxides. That one was 1.6 to 1.8 times too high for five of nine films with much La or Zr, and only 0.4 to 0.6 of the four highest measured constants, those of Nb₂O₅, SrTa₂O₆, LaLuO₃ and a bismuth borate.", "electronic_dielectric_constant": 2.38, "static_dielectric_constant": 4.63, "mean_born_charges_e": {"Ge": 3.17, "O": -1.61, "Si": 3.28}}, "run_times": ["r²SCAN+rVV10 relaxation, perturbation theory with a field and Allen–Feldman sums in our DFT code (99 atoms): 598 s on 16 vCPUs (AMD EPYC)."]}